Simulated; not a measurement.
{"formula": "Bi2Cu4S5", "space_group": "R-3m", "property": "relaxed structure and formation energy", "method": {"name": "r²SCAN", "program": "dft", "known_error": "On compounds other than oxides and halides in our tests, it missed measured formation enthalpies by 0.06 eV per atom and volumes by 1.6% on average. Its competing phases and elements may have used one too. Put on one zero, their energies agreed within 0.13 meV per atom in nine of ten, but about one magnetic run in fifty ended in another state."}, "notes": ["A learned potential took the relaxation's first steps, and DFT finished it. No distortion of lower symmetry was looked for, except any that an order of spins or orbitals brings, so the crystal may be unstable against one.", "The values with spin–orbit coupling rest on a further run, with no atom moved. All the others leave it out.", "The hull is built from a list of measured and predicted phases of these elements, in the same method. Most of those were relaxed by a learned potential and then loosely by DFT, which in a few left the potential's cell as it was.", "In our tests the cohesive energies of 22 transition metals missed by 0.4 eV per atom on average, and a compound carries its elements' errors in proportion.", "Without spin–orbit coupling, which lowers free atoms of Tl, Pb, Bi and Po, the cohesive energy is too high.", "The states at the Fermi level are averaged over about 0.1 eV.", "A label such as Cu1 counts that element's sites, in the structure's order.", "The formation energy is relative to rhombohedral Bi, fcc Cu and orthorhombic S₈.", "Our list of phases has no other structure of this formula, so none was compared."], "structure": {"cell": {"a": 3.744, "c": 52.335}, "sites": [["Bi", "6c", 0, 0, 0.3717], ["Cu", "6c", 0, 0, 0.0946], ["Cu", "6c", 0, 0, 0.1843], ["S", "3a", 0, 0, 0], ["S", "6c", 0, 0, 0.1371], ["S", "6c", 0, 0, 0.2564]], "relaxed_in": "r²SCAN", "before_relaxation": {"source": "a calculated one from the Alexandria database", "space_group": "R-3m", "cell": {"a": 3.777, "c": 52.475}, "sites": [["Bi", "6c", 0, 0, 0.3715], ["Cu", "6c", 0, 0, 0.0941], ["Cu", "6c", 0, 0, 0.1852], ["S", "3a", 0, 0, 0], ["S", "6c", 0, 0, 0.1369], ["S", "6c", 0, 0, 0.2567]]}}, "values": {"formation_energy_eV_per_atom": -0.205, "energy_above_hull_meV_per_atom": 118, "cohesive_energy_eV_per_atom": 3.38, "band_gap_eV": 0.0, "states_at_fermi_level_per_eV_per_atom": 0.37, "unenhanced_sommerfeld_coefficient_mJ_per_K2_per_mol_of_atoms": 0.88, "density_g_per_cm3": 6.53, "volume_Å3_per_atom": 19.25, "magnetic_order": "none", "formation_energy_with_spin_orbit_eV_per_atom": -0.195, "band_gap_with_spin_orbit_eV": 0.0, "states_at_fermi_level_with_spin_orbit_per_eV_per_atom": 0.41, "dimensions_of_bonding": 3, "is_polar": false, "nearest_neighbours_Å": {"Cu–S": 2.22, "Bi–S": 2.95}, "neighbours": {"Bi": "6 S (3 at 2.95 and 3 at 2.96 Å) [BiS₆ octahedron, angles 79 to 101°]", "Cu1": "4 S (1 at 2.22 and 3 at 2.35 Å) [CuS₄ tetrahedron, angles 106 to 113°]", "Cu2": "4 S (3 at 2.25 and 1 at 2.47 Å) and 3 Cu at 2.84 Å [CuS₄ tetrahedron, angles 106 to 113°]", "S1": "6 Bi at 2.95 Å", "S2": "5 Cu (1 at 2.22, 3 at 2.25 and 1 at 2.47 Å)", "S3": "3 Cu at 2.35 Å and 3 Bi at 2.96 Å"}, "shortest_distances_of_other_pairs_Å": {"Bi–Cu": 3.65, "Bi–Bi": 3.74}, "lowest_mixture_of_other_formulas": [{"formula": "BiCuS2", "space_group": "Pnma", "share_of_atoms": 0.727, "formation_energy_eV_per_atom": -0.361, "structure_is_from": "the Materials Project"}, {"formula": "Cu3S2", "space_group": "P-42_1m", "share_of_atoms": 0.227, "formation_energy_eV_per_atom": -0.267, "structure_is_by_analogy": true}, {"formula": "Cu", "share_of_atoms": 0.045}], "energy_above_that_mixture_meV_per_atom": 118}, "notes_on_the_results": {"notes": ["No lower state came from starting with parallel or opposed spins."]}, "run_times": {"relaxation_and_ground_state": ["The learned potential PET-MAD, first guess at the structure, which DFT may not use (11 atoms): 10 s on 4 vCPUs (Intel Xeon).", "r²SCAN single point, 8 runs (11 atoms): from 8 s (49 k-points, spin-polarised) to 18 s (196 k-points, spin-polarised, light settings) on 4 vCPUs (AMD EPYC), summing to 99 s.", "r²SCAN single point, 3 runs (22 atoms, spin-polarised, light settings): from 10 s (100 k-points) to 17 s (98 k-points) on 16 vCPUs (AMD EPYC), summing to 41 s.", "r²SCAN relaxation (11 atoms, 200 k-points, 5 steps): 9 s on 16 vCPUs (AMD EPYC).", "r²SCAN single point with band energies (11 atoms, 256 k-points, bands at 148 k-points): 10 s on 16 vCPUs (AMD EPYC).", "r²SCAN single point with density of states (11 atoms, 121 k-points, 968-point k-mesh for the density of states): 6 s on 16 vCPUs (AMD EPYC).", "r²SCAN+SOC single point with density of states (11 atoms, 121 k-points, 968-point k-mesh for the density of states): 23 s on 16 vCPUs (AMD EPYC).", "Together these used 31 vCPU-minutes."]}}